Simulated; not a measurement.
{"material": "amorphous Al₀.₆Ta₀.₄O₁.₃₈N₀.₃₅ on GaN", "family": "amorphous insulators on GaN and silicon carbide", "design": {"channel": "GaN", "host": "Al", "guest": "Ta", "share": 0.4, "nitrogen": 0.2}, "what": "one periodic stack of amorphous Al₀.₆Ta₀.₄O₁.₃₈N₀.₃₅ and GaN(0001), with two interfaces", "formula": "Al27Ga120Ta18H18N137O69", "method": "Quenched from the melt with the learned potential PET-MAD, and partly relaxed in r²SCAN with the channel's inner planes held. The barriers use this stack's line-up, HSE06 edges for the channel, and dielectric-dependent PBE0 edges for the vibrating glass. The channel is two mirrored halves, whose backs are capped with hydrogen and face each other across a gap.", "check_against_measurements": {"summary": "Barriers for holes were compared with 18 photoemission values from three groups, mostly of simple oxides on GaN. A change of insulator within one group's values was 0.63 eV off, against 1.03 eV for predicting no change, but among the metal oxides alone it was hardly better than predicting no change. Barriers for electrons failed the same check (1.6 eV off, no better than no change), and oxynitrides, the interface's own dipole and the other properties are unchecked.", "properties": {"barrier for holes": {"bar": "missed, with an error in a change of 0.63 eV, where 0.5 was allowed and predicting no change gives 1.03", "least_change_taken_as_resolved": "0.65 eV"}}, "failed": {"barrier for electrons": "an error in a change of 1.63 eV, against a bar of 0.50 and 1.60 for predicting no change"}}, "known_limit": "Against 12 measured cases on GaN and SiC, ten of this method's conduction edges were within about 0.8 eV, as often high as low. MgO's was about 3 eV too low, and that of an oxide of Al and Ti 1.5 eV too high. So a change in the barrier for electrons between insulators was no better than predicting none.", "caveats": ["By our own rule, a cell is partly crystallised if its cations' strongest Bragg peak is over half a perfect crystal's. Glassy ones have 0.15 to 0.4 of it, and some lie between.", "The hybrid's gaps of these glasses can miss those of real films by about 2 eV either way. Silica's is 9.9 eV against a measured 8.9 (Afanas'ev and Stesmans, 2000), and MgO's barriers on GaN are 2.3 eV for holes and 0.1 for electrons, against a measured 1.2 and 2.8 (Supardan and colleagues, 2019)."], "against_photoemission": "This very pair wasn't compared. In the check's Al₂O₃ on GaN, the insulator's conduction edge over the channel's valence edge is 0.13 eV above the median of 3 series of measurements (whose values span 0.8 eV), and the barrier for holes is within 0.1 eV of the median of 2 series of measurements (whose values span 0.8 eV). In the check's Al₀.₆₄Ti₀.₃₆O₁.₆₈ on GaN, the insulator's conduction edge over the channel's valence edge is 1.55 eV above one group's measured value, and the barrier for holes is 0.66 eV above one group's measured value. Nitrogen moves the valence edge, and this design may miss by another amount.", "quench_ps": 13.8, "partly_crystallised": false, "strongest_bragg_peak_of_the_cations": 0.186, "barriers_ev": {"electrons": 1.855, "holes": -0.175}, "r2scan_gap_at_one_k_point_ev": 1.4, "largest_force_left_ev_angstrom": 0.384, "structure_from_learned_potential": {"lattice_angstrom": [[9.567, 5.524, 0.0], [-9.567, 5.524, 0.0], [0.0, 0.0, 47.705]], "sites_fractional": [["Ga", 0.0032, 0.5059, 0.5872], ["Ga", 0.1723, 0.8354, 0.5885], ["Ga", 0.9998, 0.9979, 0.5859], ["Ga", 0.1621, 0.3296, 0.5904], ["Ga", 0.3338, 0.6685, 0.5908], ["Ga", 0.3429, 0.1752, 0.5857], ["Ga", 0.5037, 0.5044, 0.5862], ["Ga", 0.668, 0.8318, 0.5884], ["Ga", 0.5074, 0.0047, 0.5875], ["Ga", 0.6719, 0.3382, 0.5873], ["Ga", 0.8355, 0.6694, 0.5867], ["Ga", 0.8309, 0.1646, 0.5884], ["N", 0.1715, 0.6688, 0.5746], ["N", 0.3386, 0.0032, 0.5745], ["N", 0.1694, 0.1684, 0.5753], ["N", 0.3291, 0.4989, 0.5767], ["N", 0.5002, 0.8335, 0.576], ["N", 0.5072, 0.3396, 0.5728], ["N", 0.6704, 0.6704, 0.5732], ["N", 0.8323, 0.9999, 0.5741], ["N", 0.6701, 0.1707, 0.5744], ["N", 0.8372, 0.5033, 0.5738], ["N", 0.0057, 0.8344, 0.5745], ["N", 0.9987, 0.3342, 0.576], ["Ga", 0.1678, 0.6671, 0.5338], ["Ga", 0.3339, 0.9999, 0.5336], ["Ga", 0.1672, 0.1676, 0.5338], ["Ga", 0.332, 0.4999, 0.5346], ["Ga", 0.4996, 0.8326, 0.5343], ["Ga", 0.5015, 0.3344, 0.5328], ["Ga", 0.6673, 0.6674, 0.5331], ["Ga", 0.8323, 0.9997, 0.5335], ["Ga", 0.6672, 0.1674, 0.5335], ["Ga", 0.8337, 0.5003, 0.5333], ["Ga", 0.001, 0.8331, 0.5335], ["Ga", 0.9998, 0.3334, 0.5343], ["N", 0.0, 0.5, 0.5203], ["N", 0.1667, 0.8333, 0.5203], ["N", 0.0, 0.0, 0.5203], ["N", 0.1667, 0.3333, 0.5203], ["N", 0.3333, 0.6667, 0.5203], ["N", 0.3333, 0.1667, 0.5203], ["N", 0.5, 0.5, 0.5203], ["N", 0.6667, 0.8333, 0.5203], ["N", 0.5, 0.0, 0.5203], ["N", 0.6667, 0.3333, 0.5203], ["N", 0.8333, 0.6667, 0.5203], ["N", 0.8333, 0.1667, 0.5203], ["Ga", 0.0, 0.5, 0.4793], ["Ga", 0.1667, 0.8333, 0.4793], ["Ga", 0.0, 0.0, 0.4793], ["Ga", 0.1667, 0.3333, 0.4793], ["Ga", 0.3333, 0.6667, 0.4793], ["Ga", 0.3333, 0.1667, 0.4793], ["Ga", 0.5, 0.5, 0.4793], ["Ga", 0.6667, 0.8333, 0.4793], ["Ga", 0.5, 0.0, 0.4793], ["Ga", 0.6667, 0.3333, 0.4793], ["Ga", 0.8333, 0.6667, 0.4793], ["Ga", 0.8333, 0.1667, 0.4793], ["N", 0.1667, 0.6667, 0.4658], ["N", 0.3333, 1.0, 0.4658], ["N", 0.1667, 0.1667, 0.4658], ["N", 0.3333, 0.5, 0.4658], ["N", 0.5, 0.8333, 0.4658], ["N", 0.5, 0.3333, 0.4658], ["N", 0.6667, 0.6667, 0.4658], ["N", 0.8333, 1.0, 0.4658], ["N", 0.6667, 0.1667, 0.4658], ["N", 0.8333, 0.5, 0.4658], ["N", 0.0, 0.8333, 0.4658], ["N", 1.0, 0.3333, 0.4658], ["Ga", 0.1667, 0.6667, 0.4248], ["Ga", 0.3333, 1.0, 0.4248], ["Ga", 0.1667, 0.1667, 0.4248], ["Ga", 0.3333, 0.5, 0.4248], ["Ga", 0.5, 0.8333, 0.4248], ["Ga", 0.5, 0.3333, 0.4248], ["Ga", 0.6667, 0.6667, 0.4248], ["Ga", 0.8333, 1.0, 0.4248], ["Ga", 0.6667, 0.1667, 0.4248], ["Ga", 0.8333, 0.5, 0.4248], ["Ga", 0.0, 0.8333, 0.4248], ["Ga", 1.0, 0.3333, 0.4248], ["N", 0.0, 0.5, 0.4114], ["N", 0.1667, 0.8333, 0.4114], ["N", 0.0, 0.0, 0.4114], ["N", 0.1667, 0.3333, 0.4114], ["N", 0.3333, 0.6667, 0.4114], ["N", 0.3333, 0.1667, 0.4114], ["N", 0.5, 0.5, 0.4114], ["N", 0.6667, 0.8333, 0.4114], ["N", 0.5, 0.0, 0.4114], ["N", 0.6667, 0.3333, 0.4114], ["N", 0.8333, 0.6667, 0.4114], ["N", 0.8333, 0.1667, 0.4114], ["Ga", 0.0, 0.5, 0.3704], ["Ga", 0.1667, 0.8333, 0.3704], ["Ga", 0.0, 0.0, 0.3704], ["Ga", 0.1667, 0.3333, 0.3704], ["Ga", 0.3333, 0.6667, 0.3704], ["Ga", 0.3333, 0.1667, 0.3704], ["Ga", 0.5, 0.5, 0.3704], ["Ga", 0.6667, 0.8333, 0.3704], ["Ga", 0.5, 0.0, 0.3704], ["Ga", 0.6667, 0.3333, 0.3704], ["Ga", 0.8333, 0.6667, 0.3704], ["Ga", 0.8333, 0.1667, 0.3704], ["N", 0.1667, 0.6667, 0.357], ["N", 0.3333, 1.0, 0.357], ["N", 0.1667, 0.1667, 0.357], ["N", 0.3333, 0.5, 0.357], ["N", 0.5, 0.8333, 0.357], ["N", 0.5, 0.3333, 0.357], ["N", 0.6667, 0.6667, 0.357], ["N", 0.8333, 1.0, 0.357], ["N", 0.6667, 0.1667, 0.357], ["N", 0.8333, 0.5, 0.357], ["N", 0.0, 0.8333, 0.357], ["N", 1.0, 0.3333, 0.357], ["H", 0.3333, 1.0, 0.3356], ["H", 0.1667, 0.1667, 0.3356], ["H", 0.3333, 0.5, 0.3356], ["H", 0.5, 0.8333, 0.3356], ["H", 0.6667, 0.6667, 0.3356], ["H", 0.6667, 0.1667, 0.3356], ["H", 0.8333, 0.5, 0.3356], ["H", 0.0, 0.8333, 0.3356], ["H", 1.0, 0.3333, 0.3356], ["Ga", 0.0094, 0.5103, 0.9994], ["Ga", 0.1741, 0.842, 0.0019], ["Ga", 0.0038, 0.0091, 0.0019], ["Ga", 0.1787, 0.3377, 0.9973], ["Ga", 0.3368, 0.67, 0.9991], ["Ga", 0.3374, 0.1745, 0.9998], ["Ga", 0.502, 0.506, 0.0004], ["Ga", 0.6749, 0.8423, 0.9994], ["Ga", 0.5049, 0.0036, 0.0029], ["Ga", 0.6741, 0.3372, 0.9997], ["Ga", 0.8351, 0.6704, 0.0013], ["Ga", 0.835, 0.169, 0.0011], ["N", 0.1705, 0.6731, 0.0142], ["N", 0.3395, 0.0084, 0.0144], ["N", 0.1731, 0.1727, 0.0142], ["N", 0.3366, 0.5048, 0.0137], ["N", 0.5054, 0.8365, 0.013], ["N", 0.5086, 0.3401, 0.0121], ["N", 0.6698, 0.6724, 0.0137], ["N", 0.8354, 0.0054, 0.015], ["N", 0.6711, 0.1734, 0.0142], ["N", 0.8383, 0.503, 0.0128], ["N", 0.0028, 0.8384, 0.0126], ["N", 0.0074, 0.339, 0.0102], ["Ga", 0.1675, 0.6672, 0.0547], ["Ga", 0.334, 0.0015, 0.055], ["Ga", 0.1681, 0.1683, 0.0546], ["Ga", 0.3333, 0.5004, 0.0542], ["Ga", 0.5005, 0.8326, 0.0543], ["Ga", 0.5011, 0.3342, 0.0541], ["Ga", 0.6665, 0.6675, 0.0545], ["Ga", 0.8328, 0.9999, 0.0552], ["Ga", 0.6675, 0.168, 0.0551], ["Ga", 0.8341, 0.5, 0.0544], ["Ga", 0.0004, 0.8341, 0.0545], ["Ga", 0.0022, 0.3344, 0.0534], ["N", 0.0, 0.5, 0.0679], ["N", 0.1667, 0.8333, 0.0679], ["N", 0.0, 0.0, 0.0679], ["N", 0.1667, 0.3333, 0.0679], ["N", 0.3333, 0.6667, 0.0679], ["N", 0.3333, 0.1667, 0.0679], ["N", 0.5, 0.5, 0.0679], ["N", 0.6667, 0.8333, 0.0679], ["N", 0.5, 0.0, 0.0679], ["N", 0.6667, 0.3333, 0.0679], ["N", 0.8333, 0.6667, 0.0679], ["N", 0.8333, 0.1667, 0.0679], ["Ga", 0.0, 0.5, 0.1089], ["Ga", 0.1667, 0.8333, 0.1089], ["Ga", 0.0, 0.0, 0.1089], ["Ga", 0.1667, 0.3333, 0.1089], ["Ga", 0.3333, 0.6667, 0.1089], ["Ga", 0.3333, 0.1667, 0.1089], ["Ga", 0.5, 0.5, 0.1089], ["Ga", 0.6667, 0.8333, 0.1089], ["Ga", 0.5, 0.0, 0.1089], ["Ga", 0.6667, 0.3333, 0.1089], ["Ga", 0.8333, 0.6667, 0.1089], ["Ga", 0.8333, 0.1667, 0.1089], ["N", 0.1667, 0.6667, 0.1223], ["N", 0.3333, 1.0, 0.1223], ["N", 0.1667, 0.1667, 0.1223], ["N", 0.3333, 0.5, 0.1223], ["N", 0.5, 0.8333, 0.1223], ["N", 0.5, 0.3333, 0.1223], ["N", 0.6667, 0.6667, 0.1223], ["N", 0.8333, 1.0, 0.1223], ["N", 0.6667, 0.1667, 0.1223], ["N", 0.8333, 0.5, 0.1223], ["N", 0.0, 0.8333, 0.1223], ["N", 1.0, 0.3333, 0.1223], ["Ga", 0.1667, 0.6667, 0.1633], ["Ga", 0.3333, 1.0, 0.1633], ["Ga", 0.1667, 0.1667, 0.1633], ["Ga", 0.3333, 0.5, 0.1633], ["Ga", 0.5, 0.8333, 0.1633], ["Ga", 0.5, 0.3333, 0.1633], ["Ga", 0.6667, 0.6667, 0.1633], ["Ga", 0.8333, 1.0, 0.1633], ["Ga", 0.6667, 0.1667, 0.1633], ["Ga", 0.8333, 0.5, 0.1633], ["Ga", 0.0, 0.8333, 0.1633], ["Ga", 1.0, 0.3333, 0.1633], ["N", 0.0, 0.5, 0.1767], ["N", 0.1667, 0.8333, 0.1767], ["N", 0.0, 0.0, 0.1767], ["N", 0.1667, 0.3333, 0.1767], ["N", 0.3333, 0.6667, 0.1767], ["N", 0.3333, 0.1667, 0.1767], ["N", 0.5, 0.5, 0.1767], ["N", 0.6667, 0.8333, 0.1767], ["N", 0.5, 0.0, 0.1767], ["N", 0.6667, 0.3333, 0.1767], ["N", 0.8333, 0.6667, 0.1767], ["N", 0.8333, 0.1667, 0.1767], ["Ga", 0.0, 0.5, 0.2178], ["Ga", 0.1667, 0.8333, 0.2178], ["Ga", 0.0, 0.0, 0.2178], ["Ga", 0.1667, 0.3333, 0.2178], ["Ga", 0.3333, 0.6667, 0.2178], ["Ga", 0.3333, 0.1667, 0.2178], ["Ga", 0.5, 0.5, 0.2178], ["Ga", 0.6667, 0.8333, 0.2178], ["Ga", 0.5, 0.0, 0.2178], ["Ga", 0.6667, 0.3333, 0.2178], ["Ga", 0.8333, 0.6667, 0.2178], ["Ga", 0.8333, 0.1667, 0.2178], ["N", 0.1667, 0.6667, 0.2312], ["N", 0.3333, 1.0, 0.2312], ["N", 0.1667, 0.1667, 0.2312], ["N", 0.3333, 0.5, 0.2312], ["N", 0.5, 0.8333, 0.2312], ["N", 0.5, 0.3333, 0.2312], ["N", 0.6667, 0.6667, 0.2312], ["N", 0.8333, 1.0, 0.2312], ["N", 0.6667, 0.1667, 0.2312], ["N", 0.8333, 0.5, 0.2312], ["N", 0.0, 0.8333, 0.2312], ["N", 1.0, 0.3333, 0.2312], ["H", 0.3333, 1.0, 0.2526], ["H", 0.1667, 0.1667, 0.2526], ["H", 0.3333, 0.5, 0.2526], ["H", 0.5, 0.8333, 0.2526], ["H", 0.6667, 0.6667, 0.2526], ["H", 0.6667, 0.1667, 0.2526], ["H", 0.8333, 0.5, 0.2526], ["H", 0.0, 0.8333, 0.2526], ["H", 1.0, 0.3333, 0.2526], ["O", 0.8011, 0.6372, 0.9623], ["O", 0.6885, 0.8432, 0.8723], ["N", 0.3267, 0.9204, 0.8486], ["O", 0.9645, 0.9843, 0.6241], ["O", 0.7976, 0.3839, 0.7281], ["O", 0.683, 0.509, 0.6639], ["Al", 0.7823, 0.7406, 0.7429], ["O", 0.3428, 0.4673, 0.7176], ["N", 0.5428, 0.3729, 0.9169], ["O", 0.5057, 0.0266, 0.9636], ["Al", 0.0192, 0.707, 0.8937], ["N", 0.6612, 0.6965, 0.8022], ["N", 0.621, 0.1666, 0.687], ["O", 0.4226, 0.3189, 0.6709], ["O", 0.4187, 0.5514, 0.7806], ["O", 0.0124, 0.5628, 0.9604], ["O", 0.5229, 0.0324, 0.6275], ["Ta", 0.0697, 0.0767, 0.888], ["O", 0.786, 0.1343, 0.9629], ["Al", 0.7243, 0.334, 0.7952], ["N", 0.7362, 0.0949, 0.9108], ["N", 0.1803, 0.7443, 0.9116], ["O", 0.3141, 0.6647, 0.6306], ["O", 0.3528, 0.0545, 0.6722], ["Al", 0.6706, 0.6768, 0.9496], ["O", 0.3969, 0.3262, 0.764], ["N", 0.4563, 0.8142, 0.8973], ["Al", 0.4415, 0.2168, 0.8955], ["O", 0.1337, 0.8178, 0.6797], ["Al", 0.314, 0.4218, 0.7545], ["O", 0.5216, 0.5023, 0.6236], ["Al", 0.5793, 0.5941, 0.8338], ["O", 0.7203, 0.8595, 0.7528], ["N", 0.1619, 0.4536, 0.7544], ["Al", 0.5552, 0.4918, 0.7818], ["Ta", 0.1787, 0.0033, 0.6927], ["O", 0.557, 0.3795, 0.7136], ["N", 0.5143, 0.8793, 0.7995], ["O", 0.6622, 0.5402, 0.8624], ["O", 0.3837, 0.5154, 0.9108], ["Al", 0.8316, 0.5192, 0.6448], ["O", 0.6826, 0.4331, 0.7728], ["O", 0.3213, 0.1342, 0.7177], ["O", 0.07, 0.8861, 0.7223], ["O", 0.3078, 0.6648, 0.9622], ["O", 0.9186, 0.8098, 0.768], ["Ta", 0.6593, 0.0587, 0.6598], ["O", 0.6602, 0.6657, 0.913], ["Al", 0.3472, 0.0218, 0.9495], ["Al", 0.4738, 0.218, 0.693], ["Al", 0.8486, 0.8114, 0.8017], ["N", 0.2121, 0.8503, 0.6276], ["O", 0.3951, 0.1903, 0.6231], ["Al", 0.0792, 0.9576, 0.7569], ["O", 0.6488, 0.0522, 0.8506], ["O", 0.2095, 0.8616, 0.9631], ["Ta", 0.2496, 0.6049, 0.7253], ["N", 0.9362, 0.1094, 0.8636], ["Al", 0.6113, 0.3782, 0.8424], ["O", 0.0324, 0.6561, 0.8604], ["Al", 0.7493, 0.0227, 0.8752], ["Al", 0.948, 0.6039, 0.8283], ["Ta", 0.1487, 0.6871, 0.6512], ["Al", 0.0014, 0.6928, 0.7058], ["Ta", 0.1318, 0.9019, 0.8456], ["O", 0.782, 0.4387, 0.8266], ["O", 0.4564, 0.6111, 0.8537], ["Al", 0.679, 0.5263, 0.8988], ["O", 0.5238, 0.4273, 0.8179], ["Ta", 0.8878, 0.0619, 0.9363], ["O", 0.1128, 0.656, 0.7256], ["Al", 0.7042, 0.4775, 0.7356], ["Ta", 0.6926, 0.1951, 0.7266], ["Ta", 0.3726, 0.3761, 0.9331], ["Ta", 0.0491, 0.4177, 0.7881], ["Al", 0.423, 0.6991, 0.6616], ["O", 0.515, 0.5249, 0.9615], ["N", 0.4086, 0.7357, 0.7437], ["O", 0.6894, 0.3627, 0.6263], ["O", 0.3496, 0.1715, 0.9612], ["Ta", 0.5361, 0.7563, 0.7749], ["O", 0.8556, 0.3055, 0.7827], ["O", 0.8563, 0.5723, 0.9103], ["O", 0.0967, 0.0941, 0.6748], ["N", 0.9704, 0.7843, 0.8227], ["Ta", 0.5245, 0.6957, 0.8881], ["O", 0.9611, 0.5844, 0.6728], ["Al", 0.469, 0.4608, 0.6956], ["O", 0.9934, 0.0526, 0.9656], ["O", 0.9015, 0.9405, 0.9107], ["Ta", 0.3402, 0.884, 0.8909], ["O", 0.7289, 0.3408, 0.9565], ["O", 0.8218, 0.8128, 0.6749], ["O", 0.7914, 0.1169, 0.7412], ["O", 0.2413, 0.0246, 0.7718], ["O", 0.8379, 0.6446, 0.7212], ["O", 0.2702, 0.205, 0.9026], ["O", 0.5734, 0.1828, 0.8078], ["O", 0.5353, 0.1555, 0.7474], ["Ta", 0.6489, 0.1515, 0.9369], ["O", 0.2641, 0.6502, 0.681], ["Al", 0.8634, 0.0331, 0.7604], ["O", 0.7064, 0.8411, 0.9611], ["Al", 0.1857, 0.6974, 0.9478], ["N", 0.0935, 0.313, 0.8132], ["O", 0.0516, 0.57, 0.8049], ["O", 0.038, 0.1983, 0.9168], ["O", 0.5194, 0.237, 0.8634], ["O", 0.8345, 0.6657, 0.6255], ["Al", 0.3785, 0.1627, 0.7551], ["Al", 0.5311, 0.3674, 0.6404], ["Al", 0.3612, 0.0258, 0.6365], ["O", 0.515, 0.6152, 0.674], ["O", 0.623, 0.5872, 0.7472], ["O", 0.6531, 0.7987, 0.6264], ["O", 0.0039, 0.5447, 0.6259], ["O", 0.8883, 0.9996, 0.7996], ["N", 0.4382, 0.0626, 0.9144], ["N", 0.1517, 0.0879, 0.8447], ["Al", 0.847, 0.5206, 0.9463], ["O", 0.8329, 0.091, 0.6756], ["O", 0.5388, 0.8773, 0.6695], ["Ta", 0.5075, 0.007, 0.8255], ["O", 0.2377, 0.3448, 0.961], ["Ta", 0.6995, 0.6899, 0.6512], ["N", 0.078, 0.8976, 0.8845], ["Ta", 0.0193, 0.1326, 0.8274], ["Ta", 0.9763, 0.1186, 0.6478], ["O", 0.0286, 0.0805, 0.7498], ["O", 0.104, 0.2782, 0.6284], ["O", 0.8099, 0.131, 0.6271]]}, "structure_after_r2scan": {"lattice_angstrom": [[9.567, 5.524, 0.0], [-9.567, 5.524, 0.0], [0.0, 0.0, 47.705]], "sites_fractional": [["Ga", 0.0002, 0.5023, 0.5874], ["Ga", 0.1688, 0.8314, 0.5887], ["Ga", 0.997, 0.9956, 0.5863], ["Ga", 0.1596, 0.3272, 0.5909], ["Ga", 0.3309, 0.6653, 0.5912], ["Ga", 0.3401, 0.1715, 0.5859], ["Ga", 0.501, 0.5011, 0.5864], ["Ga", 0.666, 0.829, 0.5888], ["Ga", 0.5043, 0.0016, 0.5876], ["Ga", 0.6688, 0.3348, 0.5875], ["Ga", 0.8324, 0.6662, 0.5872], ["Ga", 0.8282, 0.1618, 0.5885], ["N", 0.1687, 0.6654, 0.5746], ["N", 0.3356, 0.9997, 0.5745], ["N", 0.167, 0.1661, 0.5755], ["N", 0.3268, 0.4964, 0.5767], ["N", 0.4982, 0.8306, 0.5762], ["N", 0.5044, 0.3362, 0.5729], ["N", 0.668, 0.6674, 0.5734], ["N", 0.83, 0.9972, 0.5741], ["N", 0.6673, 0.1677, 0.5744], ["N", 0.8346, 0.5008, 0.5739], ["N", 0.0023, 0.8317, 0.5747], ["N", 0.9965, 0.3314, 0.576], ["Ga", 0.1676, 0.6667, 0.534], ["Ga", 0.3336, 0.9995, 0.5337], ["Ga", 0.1668, 0.1674, 0.534], ["Ga", 0.3315, 0.4996, 0.5348], ["Ga", 0.4994, 0.8323, 0.5345], ["Ga", 0.5013, 0.3341, 0.5329], ["Ga", 0.6672, 0.6672, 0.5333], ["Ga", 0.832, 0.9993, 0.5336], ["Ga", 0.6669, 0.167, 0.5336], ["Ga", 0.8334, 0.5002, 0.5335], ["Ga", 0.0005, 0.8327, 0.5337], ["Ga", 0.9996, 0.3331, 0.5344], ["N", 0.0, 0.5, 0.5203], ["N", 0.1667, 0.8333, 0.5203], ["N", 0.0, 0.0, 0.5203], ["N", 0.1667, 0.3333, 0.5203], ["N", 0.3333, 0.6667, 0.5203], ["N", 0.3333, 0.1667, 0.5203], ["N", 0.5, 0.5, 0.5203], ["N", 0.6667, 0.8333, 0.5203], ["N", 0.5, 0.0, 0.5203], ["N", 0.6667, 0.3333, 0.5203], ["N", 0.8333, 0.6667, 0.5203], ["N", 0.8333, 0.1667, 0.5203], ["Ga", 0.0, 0.5, 0.4793], ["Ga", 0.1667, 0.8333, 0.4793], ["Ga", 0.0, 0.0, 0.4793], ["Ga", 0.1667, 0.3333, 0.4793], ["Ga", 0.3333, 0.6667, 0.4793], ["Ga", 0.3333, 0.1667, 0.4793], ["Ga", 0.5, 0.5, 0.4793], ["Ga", 0.6667, 0.8333, 0.4793], ["Ga", 0.5, 0.0, 0.4793], ["Ga", 0.6667, 0.3333, 0.4793], ["Ga", 0.8333, 0.6667, 0.4793], ["Ga", 0.8333, 0.1667, 0.4793], ["N", 0.1667, 0.6667, 0.4658], ["N", 0.3333, 1.0, 0.4658], ["N", 0.1667, 0.1667, 0.4658], ["N", 0.3333, 0.5, 0.4658], ["N", 0.5, 0.8333, 0.4658], ["N", 0.5, 0.3333, 0.4658], ["N", 0.6667, 0.6667, 0.4658], ["N", 0.8333, 1.0, 0.4658], ["N", 0.6667, 0.1667, 0.4658], ["N", 0.8333, 0.5, 0.4658], ["N", 0.0, 0.8333, 0.4658], ["N", 1.0, 0.3333, 0.4658], ["Ga", 0.1667, 0.6667, 0.4248], ["Ga", 0.3333, 1.0, 0.4248], ["Ga", 0.1667, 0.1667, 0.4248], ["Ga", 0.3333, 0.5, 0.4248], ["Ga", 0.5, 0.8333, 0.4248], ["Ga", 0.5, 0.3333, 0.4248], ["Ga", 0.6667, 0.6667, 0.4248], ["Ga", 0.8333, 1.0, 0.4248], ["Ga", 0.6667, 0.1667, 0.4248], ["Ga", 0.8333, 0.5, 0.4248], ["Ga", 0.0, 0.8333, 0.4248], ["Ga", 1.0, 0.3333, 0.4248], ["N", 0.0, 0.5, 0.4114], ["N", 0.1667, 0.8333, 0.4114], ["N", 0.0, 0.0, 0.4114], ["N", 0.1667, 0.3333, 0.4114], ["N", 0.3333, 0.6667, 0.4114], ["N", 0.3333, 0.1667, 0.4114], ["N", 0.5, 0.5, 0.4114], ["N", 0.6667, 0.8333, 0.4114], ["N", 0.5, 0.0, 0.4114], ["N", 0.6667, 0.3333, 0.4114], ["N", 0.8333, 0.6667, 0.4114], ["N", 0.8333, 0.1667, 0.4114], ["Ga", 0.0, 0.5, 0.3704], ["Ga", 0.1667, 0.8333, 0.3704], ["Ga", 0.0, 0.0, 0.3704], ["Ga", 0.1667, 0.3333, 0.3704], ["Ga", 0.3333, 0.6667, 0.3704], ["Ga", 0.3333, 0.1667, 0.3704], ["Ga", 0.5, 0.5, 0.3704], ["Ga", 0.6667, 0.8333, 0.3704], ["Ga", 0.5, 0.0, 0.3704], ["Ga", 0.6667, 0.3333, 0.3704], ["Ga", 0.8333, 0.6667, 0.3704], ["Ga", 0.8333, 0.1667, 0.3704], ["N", 0.1667, 0.6667, 0.357], ["N", 0.3333, 1.0, 0.357], ["N", 0.1667, 0.1667, 0.357], ["N", 0.3333, 0.5, 0.357], ["N", 0.5, 0.8333, 0.357], ["N", 0.5, 0.3333, 0.357], ["N", 0.6667, 0.6667, 0.357], ["N", 0.8333, 1.0, 0.357], ["N", 0.6667, 0.1667, 0.357], ["N", 0.8333, 0.5, 0.357], ["N", 0.0, 0.8333, 0.357], ["N", 1.0, 0.3333, 0.357], ["H", 0.3333, 1.0, 0.3356], ["H", 0.1667, 0.1667, 0.3356], ["H", 0.3333, 0.5, 0.3356], ["H", 0.5, 0.8333, 0.3356], ["H", 0.6667, 0.6667, 0.3356], ["H", 0.6667, 0.1667, 0.3356], ["H", 0.8333, 0.5, 0.3356], ["H", 0.0, 0.8333, 0.3356], ["H", 1.0, 0.3333, 0.3356], ["Ga", 0.0035, 0.5071, 0.0005], ["Ga", 0.1687, 0.8371, 0.0017], ["Ga", 0.9947, 0.0044, 0.0003], ["Ga", 0.1676, 0.3351, 0.9999], ["Ga", 0.3327, 0.6676, 0.9991], ["Ga", 0.3308, 0.1679, 0.0001], ["Ga", 0.4957, 0.4953, 0.0006], ["Ga", 0.6649, 0.8322, 0.9984], ["Ga", 0.5027, 0.0054, 0.0015], ["Ga", 0.672, 0.3332, 0.9992], ["Ga", 0.8286, 0.6657, 0.0015], ["Ga", 0.8281, 0.1646, 0.9995], ["N", 0.1673, 0.6704, 0.0146], ["N", 0.3341, 0.0045, 0.0142], ["N", 0.1657, 0.1683, 0.0137], ["N", 0.333, 0.5005, 0.0136], ["N", 0.4999, 0.8359, 0.0125], ["N", 0.5025, 0.3316, 0.0125], ["N", 0.6613, 0.6635, 0.0139], ["N", 0.8266, 0.9988, 0.0141], ["N", 0.6682, 0.17, 0.0145], ["N", 0.8343, 0.5012, 0.0138], ["N", 0.9978, 0.8358, 0.0122], ["N", 0.9995, 0.3352, 0.0115], ["Ga", 0.1671, 0.667, 0.0548], ["Ga", 0.3338, 0.0009, 0.0548], ["Ga", 0.1668, 0.1669, 0.0545], ["Ga", 0.3334, 0.5004, 0.0543], ["Ga", 0.5004, 0.8334, 0.0538], ["Ga", 0.501, 0.333, 0.0539], ["Ga", 0.6657, 0.6667, 0.0545], ["Ga", 0.8316, 0.9995, 0.0543], ["Ga", 0.6672, 0.1674, 0.0547], ["Ga", 0.8333, 0.4997, 0.0545], ["Ga", 0.9998, 0.8339, 0.0541], ["Ga", 0.9999, 0.3333, 0.0537], ["N", 0.0, 0.5, 0.0679], ["N", 0.1667, 0.8333, 0.0679], ["N", 0.0, 0.0, 0.0679], ["N", 0.1667, 0.3333, 0.0679], ["N", 0.3333, 0.6667, 0.0679], ["N", 0.3333, 0.1667, 0.0679], ["N", 0.5, 0.5, 0.0679], ["N", 0.6667, 0.8333, 0.0679], ["N", 0.5, 0.0, 0.0679], ["N", 0.6667, 0.3333, 0.0679], ["N", 0.8333, 0.6667, 0.0679], ["N", 0.8333, 0.1667, 0.0679], ["Ga", 0.0, 0.5, 0.1089], ["Ga", 0.1667, 0.8333, 0.1089], ["Ga", 0.0, 0.0, 0.1089], ["Ga", 0.1667, 0.3333, 0.1089], ["Ga", 0.3333, 0.6667, 0.1089], ["Ga", 0.3333, 0.1667, 0.1089], ["Ga", 0.5, 0.5, 0.1089], ["Ga", 0.6667, 0.8333, 0.1089], ["Ga", 0.5, 0.0, 0.1089], ["Ga", 0.6667, 0.3333, 0.1089], ["Ga", 0.8333, 0.6667, 0.1089], ["Ga", 0.8333, 0.1667, 0.1089], ["N", 0.1667, 0.6667, 0.1223], ["N", 0.3333, 1.0, 0.1223], ["N", 0.1667, 0.1667, 0.1223], ["N", 0.3333, 0.5, 0.1223], ["N", 0.5, 0.8333, 0.1223], ["N", 0.5, 0.3333, 0.1223], ["N", 0.6667, 0.6667, 0.1223], ["N", 0.8333, 1.0, 0.1223], ["N", 0.6667, 0.1667, 0.1223], ["N", 0.8333, 0.5, 0.1223], ["N", 0.0, 0.8333, 0.1223], ["N", 1.0, 0.3333, 0.1223], ["Ga", 0.1667, 0.6667, 0.1633], ["Ga", 0.3333, 1.0, 0.1633], ["Ga", 0.1667, 0.1667, 0.1633], ["Ga", 0.3333, 0.5, 0.1633], ["Ga", 0.5, 0.8333, 0.1633], ["Ga", 0.5, 0.3333, 0.1633], ["Ga", 0.6667, 0.6667, 0.1633], ["Ga", 0.8333, 1.0, 0.1633], ["Ga", 0.6667, 0.1667, 0.1633], ["Ga", 0.8333, 0.5, 0.1633], ["Ga", 0.0, 0.8333, 0.1633], ["Ga", 1.0, 0.3333, 0.1633], ["N", 0.0, 0.5, 0.1767], ["N", 0.1667, 0.8333, 0.1767], ["N", 0.0, 0.0, 0.1767], ["N", 0.1667, 0.3333, 0.1767], ["N", 0.3333, 0.6667, 0.1767], ["N", 0.3333, 0.1667, 0.1767], ["N", 0.5, 0.5, 0.1767], ["N", 0.6667, 0.8333, 0.1767], ["N", 0.5, 0.0, 0.1767], ["N", 0.6667, 0.3333, 0.1767], ["N", 0.8333, 0.6667, 0.1767], ["N", 0.8333, 0.1667, 0.1767], ["Ga", 0.0, 0.5, 0.2178], ["Ga", 0.1667, 0.8333, 0.2178], ["Ga", 0.0, 0.0, 0.2178], ["Ga", 0.1667, 0.3333, 0.2178], ["Ga", 0.3333, 0.6667, 0.2178], ["Ga", 0.3333, 0.1667, 0.2178], ["Ga", 0.5, 0.5, 0.2178], ["Ga", 0.6667, 0.8333, 0.2178], ["Ga", 0.5, 0.0, 0.2178], ["Ga", 0.6667, 0.3333, 0.2178], ["Ga", 0.8333, 0.6667, 0.2178], ["Ga", 0.8333, 0.1667, 0.2178], ["N", 0.1667, 0.6667, 0.2312], ["N", 0.3333, 1.0, 0.2312], ["N", 0.1667, 0.1667, 0.2312], ["N", 0.3333, 0.5, 0.2312], ["N", 0.5, 0.8333, 0.2312], ["N", 0.5, 0.3333, 0.2312], ["N", 0.6667, 0.6667, 0.2312], ["N", 0.8333, 1.0, 0.2312], ["N", 0.6667, 0.1667, 0.2312], ["N", 0.8333, 0.5, 0.2312], ["N", 0.0, 0.8333, 0.2312], ["N", 1.0, 0.3333, 0.2312], ["H", 0.3333, 1.0, 0.2526], ["H", 0.1667, 0.1667, 0.2526], ["H", 0.3333, 0.5, 0.2526], ["H", 0.5, 0.8333, 0.2526], ["H", 0.6667, 0.6667, 0.2526], ["H", 0.6667, 0.1667, 0.2526], ["H", 0.8333, 0.5, 0.2526], ["H", 0.0, 0.8333, 0.2526], ["H", 1.0, 0.3333, 0.2526], ["O", 0.7875, 0.625, 0.963], ["O", 0.6757, 0.8172, 0.8749], ["N", 0.3035, 0.8867, 0.8497], ["O", 0.9608, 0.982, 0.6244], ["O", 0.7824, 0.3652, 0.7279], ["O", 0.6731, 0.4987, 0.6641], ["Al", 0.7632, 0.7218, 0.743], ["O", 0.3288, 0.4549, 0.7175], ["N", 0.5927, 0.3007, 0.9123], ["O", 0.5025, 0.0541, 0.9638], ["Al", 0.0065, 0.6902, 0.8943], ["N", 0.6442, 0.6697, 0.8031], ["N", 0.6043, 0.1515, 0.6865], ["O", 0.4112, 0.3088, 0.6706], ["O", 0.402, 0.533, 0.7812], ["O", 0.0085, 0.5596, 0.9621], ["O", 0.5143, 0.023, 0.6275], ["Ta", 0.0577, 0.0593, 0.8869], ["O", 0.7911, 0.1461, 0.9614], ["Al", 0.7152, 0.3176, 0.7937], ["N", 0.7294, 0.0918, 0.9101], ["N", 0.1647, 0.7201, 0.9118], ["O", 0.3073, 0.6578, 0.6308], ["O", 0.3364, 0.0418, 0.6721], ["Al", 0.6462, 0.643, 0.949], ["O", 0.3793, 0.3086, 0.7635], ["N", 0.4339, 0.7666, 0.8993], ["Al", 0.4317, 0.1777, 0.893], ["O", 0.121, 0.8041, 0.6799], ["Al", 0.2996, 0.4073, 0.7544], ["O", 0.5142, 0.494, 0.6237], ["Al", 0.5634, 0.5588, 0.834], ["O", 0.6995, 0.8387, 0.7539], ["N", 0.1465, 0.4359, 0.7544], ["Al", 0.5392, 0.4733, 0.7815], ["Ta", 0.162, 0.99, 0.6926], ["O", 0.5423, 0.3632, 0.7132], ["N", 0.4965, 0.8641, 0.8011], ["O", 0.6359, 0.4907, 0.8623], ["O", 0.37, 0.4705, 0.9112], ["Al", 0.8226, 0.5094, 0.645], ["O", 0.6679, 0.4146, 0.7721], ["O", 0.303, 0.1201, 0.7176], ["O", 0.0537, 0.8715, 0.7221], ["O", 0.3007, 0.6535, 0.9624], ["O", 0.9003, 0.7916, 0.7679], ["Ta", 0.6487, 0.0463, 0.6597], ["O", 0.6396, 0.6112, 0.913], ["Al", 0.3368, 0.0135, 0.9484], ["Al", 0.4566, 0.203, 0.6927], ["Al", 0.8304, 0.79, 0.8018], ["N", 0.2032, 0.8417, 0.6278], ["O", 0.39, 0.1823, 0.6232], ["Al", 0.0602, 0.9405, 0.7568], ["O", 0.6177, 0.0148, 0.8531], ["O", 0.2065, 0.8533, 0.9631], ["Ta", 0.2337, 0.5896, 0.7261], ["N", 0.9193, 0.0864, 0.8629], ["Al", 0.5839, 0.3307, 0.8386], ["O", 0.0137, 0.6404, 0.8605], ["Al", 0.7335, 0.9985, 0.8764], ["Al", 0.9316, 0.5842, 0.828], ["Ta", 0.1384, 0.6777, 0.6516], ["Al", 0.9878, 0.6802, 0.7062], ["Ta", 0.113, 0.8779, 0.8463], ["O", 0.7678, 0.4197, 0.8255], ["O", 0.4435, 0.5804, 0.854], ["Al", 0.6754, 0.4806, 0.8979], ["O", 0.5025, 0.397, 0.8166], ["Ta", 0.8885, 0.0801, 0.9343], ["O", 0.0974, 0.6413, 0.7262], ["Al", 0.6894, 0.4598, 0.7351], ["Ta", 0.674, 0.1768, 0.7262], ["Ta", 0.3216, 0.3328, 0.9367], ["Ta", 0.0363, 0.3984, 0.7886], ["Al", 0.4104, 0.6872, 0.6624], ["O", 0.491, 0.4768, 0.9606], ["N", 0.3912, 0.7195, 0.7453], ["O", 0.6822, 0.3548, 0.6263], ["O", 0.3237, 0.1616, 0.9604], ["Ta", 0.5166, 0.738, 0.7762], ["O", 0.8441, 0.2839, 0.7821], ["O", 0.8539, 0.5562, 0.9116], ["O", 0.0827, 0.0856, 0.6754], ["N", 0.9557, 0.7656, 0.8224], ["Ta", 0.5145, 0.6613, 0.8883], ["O", 0.9496, 0.5715, 0.6731], ["Al", 0.4554, 0.4477, 0.6958], ["O", 0.9717, 0.0357, 0.9641], ["O", 0.8868, 0.9444, 0.9101], ["Ta", 0.3269, 0.8462, 0.8909], ["O", 0.7254, 0.3438, 0.9607], ["O", 0.8114, 0.7975, 0.6763], ["O", 0.7671, 0.0931, 0.741], ["O", 0.2226, 0.0067, 0.7717], ["O", 0.8226, 0.6279, 0.7215], ["O", 0.2758, 0.1863, 0.9047], ["O", 0.5676, 0.174, 0.8095], ["O", 0.5163, 0.1381, 0.747], ["Ta", 0.634, 0.1649, 0.9322], ["O", 0.2511, 0.6381, 0.6812], ["Al", 0.8419, 0.014, 0.7608], ["O", 0.6644, 0.7985, 0.961], ["Al", 0.1789, 0.6867, 0.948], ["N", 0.0792, 0.2913, 0.8134], ["O", 0.0391, 0.5506, 0.8056], ["O", 0.0534, 0.2014, 0.9151], ["O", 0.475, 0.1859, 0.8584], ["O", 0.8264, 0.657, 0.626], ["Al", 0.3593, 0.145, 0.7548], ["Al", 0.5234, 0.3589, 0.6407], ["Al", 0.3526, 0.0165, 0.6367], ["O", 0.5035, 0.6037, 0.6743], ["O", 0.6052, 0.5676, 0.747], ["O", 0.6514, 0.7942, 0.6267], ["O", 0.9955, 0.5358, 0.6261], ["O", 0.867, 0.9776, 0.7998], ["N", 0.415, 0.0243, 0.9136], ["N", 0.1367, 0.0671, 0.8455], ["Al", 0.8435, 0.5143, 0.948], ["O", 0.8216, 0.0799, 0.6755], ["O", 0.5264, 0.8651, 0.6699], ["Ta", 0.4863, 0.9892, 0.8271], ["O", 0.197, 0.3348, 0.9614], ["Ta", 0.6897, 0.6799, 0.6519], ["N", 0.0579, 0.8781, 0.8854], ["Ta", 0.0032, 0.1095, 0.8269], ["Ta", 0.9694, 0.1162, 0.6477], ["O", 0.0079, 0.0625, 0.7504], ["O", 0.0994, 0.277, 0.6287], ["O", 0.8045, 0.1268, 0.6269]]}, "definitions": "The barrier for holes is the channel's valence edge less the insulator's, and that for electrons is the insulator's conduction edge less the channel's. By our own rule, the glass's valence edge passes over one filled level for every 20 anions, which in oxides usually puts it 0.2 to 0.7 eV under the highest, and with nitrogen can put it further. Its conduction edge passes over up to as many empty levels that are spread over fewer than ten atoms.", "run_times": ["r²SCAN and HSE06 on the channel's crystal (4 atoms): 11 s on 16 vCPUs (Intel Xeon).", "melt, quench and vibrations of the glass with PET-MAD, 6 runs (109 atoms): 1,528 to 2,719 s each on 4 vCPUs (AMD EPYC).", "r²SCAN relaxation of the glass in the DFT code, 6 runs (109 atoms): 95 to 395 s each on 16 vCPUs (AMD EPYC).", "levels of the glass in the DFT code, once with HSE06 and twice with dielectric-dependent PBE0, 6 runs (109 atoms): 181 to 647 s each on 16 vCPUs (AMD EPYC, Intel Xeon).", "melt and quench of the insulator on the channel with PET-MAD, 10 runs (299 atoms): 1,351 to 4,237 s each on 16 vCPUs (AMD EPYC).", "r²SCAN relaxation of the stack in the DFT code, 10 runs (389 atoms): 424 to 868 s each on 16 vCPUs (AMD EPYC, Intel Xeon)."]}